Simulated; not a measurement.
{"formula": "RbBr", "space_group": "Fm-3m", "property": "sound speeds, the Debye temperature, and rough estimates of the thermal conductivity", "method": {"name": "Christoffel's equation for sound, starting from the crystal as relaxed in RPBE", "program": "dft", "run_in": "RPBE", "by_quantity": ["Debye temperature, longitudinal speed of sound, transverse speed of sound: RPBE, from the elastic constants"], "in_general": "The elastic constants, from strained cells in the ground state's own method, give the speeds and the Debye temperature. Cahill's model gives the conductivity of a glass, and Slack's formula a rough one for the crystal, with no scattering calculated and the anharmonicity guessed from Poisson's ratio. In our test on 51 measured crystals, with r²SCAN's elastic constants, Slack's was typically off by a factor of 2.6, either way. The ground state's own program gives the stresses. Our own scripts fit the elastic constants to them, and apply the published formulas."}, "values": {"longitudinal_sound_speed_of_a_polycrystal_in_km/s": 2.37, "shear_sound_speed_of_a_polycrystal_in_km/s": 1.36, "Debye_mean_of_the_sound_speeds_in_km/s": 1.5, "highest_sound_speed_in_any_direction_in_km/s": 2.57, "lowest_sound_speed_in_any_direction_in_km/s": 1.21, "acoustic_impedance_of_a_polycrystal_in_MRayl": 6.8, "Debye_temperature_from_the_elastic_constants_in_K": 123, "least_lattice_thermal_conductivity_at_300_K_by_Cahill's_model_in_W/(m_K)": 0.21, "lattice_thermal_conductivity_at_300_K_by_Slack's_formula_in_W/(m_K)": 1.6}, "structure": {"cell": {"a": 7.254}, "sites": [["Rb", "4a", 0, 0, 0], ["Br", "4b", 0.5, 0.5, 0.5]], "relaxed_in": "RPBE", "starting_structure": "a measured one from the Crystallography Open Database"}, "notes_on_the_results": {"notes": ["Sound, from the elastic constants by the DFT code's RPBE: in a polycrystal 2.37 km/s lengthwise and 1.36 in shear, from a bulk modulus of 9.1 GPa, a shear modulus of 5.3 GPa and a density of 2.88 g/cm³. Its acoustic impedance is 6.8 MRayl.", "The three waves' speeds in km/s are 2.57, 1.21 and 1.21 along a. Over all directions they range from 1.21 to 2.57.", "Debye temperature: 123 K, from a mean speed of 1.50 km/s, which is over the single crystal's directions and weights the slowest waves most.", "Cahill's model gives 0.21 W/(m K) at 300 K for the conductivity that its lattice would have as a glass, which is roughly the least that it could have.", "Slack's formula gives 1.6 W/(m K) at 300 K, for 2 atoms in the primitive cell and a Grüneisen parameter of 1.53, which is only guessed from Poisson's ratio, 0.26. No scattering of phonons was calculated."]}, "run_times": {"this_calculation": ["RPBE relaxation in a fixed cell for the elastic constants, 2 runs (2 atoms, 6×6×6 k-mesh, 1 step): 2 s each on 4 vCPUs (Intel Xeon)."]}}